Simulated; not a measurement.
{"formula": "Co3InSn5", "space_group": "P6/mmm", "property": "optical response and colour of a metal", "method": {"name": "r²SCAN", "program": "dft", "known_error": "In our tests on 21 metals, its reflectance near 633 nm missed the measured one by 4 percentage points in the median, but by 19 to 28 in copper, TiN and AuAl₂, and in an earlier test by 38 in VN."}, "notes": ["The spectrum is that of independent particles, without local fields or spin–orbit coupling. The free electrons' damping isn't calculated, but taken as 0.1 eV. The transitions between bands are smeared by 0.1 eV, and their lifetimes, which would smooth peaks and dips, are left out.", "A reflectance is a flat surface's at normal incidence, and the colour is that of its mirror reflection in daylight. They and ε are means over polarisations. The film is free-standing and has that mean ε, and the sunlight is AM1.5G. The sphere is far smaller than the wavelength, and a value for a range is a mean over photon energy.", "These are the figures of the magnetic order that is given, and can change much with that order. The plasma energy and colour can be far off if the moments are false. Its magnetic order, with its orbitals, has less symmetry than the structure, and so adds to any difference between polarisations. Domains, or warmth, would average that part out.", "The lowest plasmon is taken as the first energy at which ε₁ rises through zero with an ε₂ under 2, or under 5 if that zero is sharp. The strongest peak of energy loss can lie far higher. Over 8 eV ε₁ often grazes zero, so the plasmon can be many eV wide, and another zero could have counted. Its energy hasn't been tested against measurement.", "The remaining notes are on the crystal's structure and ground state.", "r²SCAN puts the magnetic metals Cr, Fe and Co too low in energy beside many of their compounds, so one that has been made can seem unstable, most of all where that element is among its competing phases. r²SCAN puts grey tin, the reference for Sn, about 0.1 eV per atom too far below white tin, the metal (against the real difference in Mehl et al., arXiv:2010.07168). So a metal's formation energy can be about 0.1 eV too high for each Sn atom, as our fit to measured intermetallics also finds, with a wide scatter. That changes its energy above the hull only where elemental Sn is a competing phase.", "r²SCAN can give a metal moments that are too large, or that the real one lacks, and can choose the wrong order."], "caution": "The crystal's structure or ground state is in some doubt; see the notes after the results.", "values": {"unscreened_plasma_energy_of_free_electrons_eV": 4.01, "polarisation_of_plasmon_and_onset": "along c", "lowest_plasmon_eV": 14.51, "interband_onset_eV": null, "reflectance_percent": {"450 nm": 61, "550 nm": 66, "633 nm": 67, "650 nm": 67}, "permittivity_at_633_nm": {"ε1": -9.1, "ε2": 30}, "interband_ε2": {"0.5 eV": 101, "0.75 eV": 56, "1 eV": 45, "1.25 eV": 41, "1.5 eV": 38, "2 eV": 29, "3 eV": 18, "5 eV": 6.4}, "plasmonic_quality_−ε1/ε2_at_633_nm": 0.3, "colour_CIELAB": {"L*": 85, "a*": 0, "b*": 4, "C*": 4}, "sunlight_absorbed_by_an_opaque_piece_percent": 34, "daylight_through_a_10_nm_film_percent": 16, "width_of_hyperbolic_range_eV": null, "absorption_of_a_small_sphere_in_water_um2_per_um3": {"400 to 700 nm": 11, "700 to 1350 nm": 3.5}, "mean_interband_ε2_from_800_to_2500_nm": 51}, "structure": {"cell": {"a": 5.244, "c": 7.778}, "sites": [["Co", "3f", 0.5, 0, 0], ["In", "1b", 0, 0, 0.5], ["Sn", "1a", 0, 0, 0], ["Sn", "4h", "1/3", "2/3", 0.282]], "relaxed_in": "r²SCAN", "starting_structure": "a calculated one from the Open Quantum Materials Database"}, "ground_state": {"method": "r²SCAN", "program": "dft", "energy_above_hull_meV_per_atom": 147, "magnetic_order": "ferrimagnetic"}, "notes_on_the_results": {"notes": ["The free electrons' plasma energy is 4.01 eV (3.8 across c and 4.4 along c). The plasmon is given for light polarised along c, where the crystal conducts best. With the transitions between bands, the lowest plasmon lies at 14.51 eV, where that polarisation's ε₁ rises through zero and ε₂, with the free electrons' part, is 0.53.", "For light polarised along c, the ε₂ of the transitions between bands is already over 1 at 0.3 eV, the lowest energy that is looked at, so no onset is given. A clear window, in which it stays under 1 just above the plasmon, is looked for only where the plasmon lies under 5 eV.", "At 633 nm, depending on the polarisation, it reflects 64% across c and 72% along c, a contrast of 9 points by the unrounded values.", "The absorption of a small sphere of it in water has no strong, clear peak between 0.5 and 5 eV, but rises to 74 μm² per μm³ by 5 eV. The sphere's plasmon needs ε₁ near −3.5 and a small ε₂.", "From 0.94 eV to 1.78 eV, ε₁ is negative for one polarisation and positive for another. But to count as hyperbolic it has to be larger in size than ε₂ in both, and no such range is 0.05 eV wide. Within that stretch it comes nearest at 1.28 eV, where ε is 2.9 + 38i across c and −18 + 46i along c.", "The order of its spins splits polarisations that the structure makes alike, so its contrast between polarisations and any hyperbolic range may owe something to that order, and aren't given as values.", "The remaining notes are on the crystal's structure and ground state.", "In its magnetic order, a distortion strains the crystal by up to 2.0% and shifts atoms by up to 0.03 Å, which is averaged out in the structure that is given."]}, "run_times": {"this_property": ["r²SCAN single point with independent-particle optics (9 atoms, 600 k-points, 139 bands, k·p interpolation between the k-points, spin-polarised): 2.3 min on 16 vCPUs (Intel Xeon)."]}}